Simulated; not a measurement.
{"formula": "Ba5Sr2Nb3O15", "space_group": "I4", "property": "relaxed structure and formation energy", "method": {"name": "r²SCAN", "program": "dft", "known_error": "On oxides and halides in our tests, it missed measured formation enthalpies by 0.07 eV per atom and volumes by 1% on average. Its competing phases and elements may have used any of our builds. Put on one zero, their energies agreed within 0.13 meV per atom in nine of ten, but about one magnetic run in fifty ended in another state."}, "notes": ["A learned potential took the relaxation's first steps, and DFT finished it. No distortion of lower symmetry was looked for, except any that an order of spins or orbitals brings, so the crystal may be unstable against one.", "The hull is built from a list of measured and predicted phases of these elements, in the same method. Most of those were relaxed by a learned potential and then loosely by DFT, which in a few left the potential's cell as it was.", "In our tests the cohesive energies of 22 transition metals missed by 0.4 eV per atom on average, and a compound carries its elements' errors in proportion.", "The states at the Fermi level are averaged over about 0.1 eV.", "A label such as Ba1 counts that element's sites, in the structure's order.", "The formation energy is relative to bcc Ba, fcc Sr (ferromagnetic in r²SCAN, unlike the real metal; the moments lower that metal by about 8 meV per Sr atom), bcc Nb and O₂ molecules.", "Without a U, r²SCAN can turn an insulating oxide or halide with moments into a metal.", "r²SCAN can give a metal moments that are too large, or that the real one lacks, and can choose the wrong order."], "caution": "Some of these results are doubtful; see the notes after them.", "values": {"formation_energy_eV_per_atom": -3.083, "energy_above_hull_meV_per_atom": 28, "cohesive_energy_eV_per_atom": 6.11, "band_gap_eV": 0.0, "states_at_fermi_level_per_eV_per_atom": 0.38, "unenhanced_sommerfeld_coefficient_mJ_per_K2_per_mol_of_atoms": 0.9, "density_g_per_cm3": 5.86, "volume_Å3_per_atom": 15.64, "magnetic_order": "ferromagnetic", "kind_of_order_is_decided_in_this_method": false, "net_moment_μB_per_formula_unit": 1.0, "dimensions_of_bonding": 3, "is_polar": true, "nearest_neighbours_Å": {"Nb–O": 1.85, "Sr–O": 2.43, "Ba–O": 2.68}, "neighbours": {"Ba1": "12 O at 2.87 to 3.23 Å [BaO₁₂ cuboctahedron]", "Ba2 and Ba3": "11 O at 2.68 to 3.43 Å", "Sr": "7 O at 2.43 to 2.75 Å [distorted SrO₇ pentagonal bipyramid]", "Nb1 and Nb2": "6 O (5 at 1.85 to 1.98 and 1 at 2.47 to 2.61 Å)", "Nb3": "6 O (5 at 1.87 to 2.00 and 1 at 2.30 Å) [NbO₆ octahedron, uneven bonds, angles 82 to 99°]", "O1 and O2": "2 Nb (1 at 1.85 to 1.88 and 1 at 2.47 to 2.61 Å) (180° apart) and 4 Ba at 3.05 to 3.13 Å", "O3": "2 Nb at 1.98 and 2.30 Å (171° apart) and 4 Ba at 2.84 to 3.02 Å", "O4, O5 and O9": "1 Nb at 1.87 to 1.98 Å, 1 Sr at 2.43 to 2.63 Å and 4 Ba (2 at 2.68 to 2.87 and 2 at 3.17 to 3.43 Å)", "O6": "1 Nb at 1.97 Å, 2 Sr at 2.68 and 2.75 Å and 2 Ba at 2.69 and 2.72 Å", "O7 and O8": "1 Nb at 1.98 to 2.00 Å, 1 Sr at 2.46 Å and 4 Ba at 2.80 to 3.21 Å"}, "shortest_distances_of_other_pairs_Å": {"Ba–Nb": 3.55, "Ba–Sr": 3.58, "Sr–Nb": 3.73, "Ba–Ba": 3.91}, "lowest_mixture_of_other_formulas": [{"formula": "Ba3SrNb2O9", "space_group": "P6_3/m", "share_of_atoms": 0.9, "formation_energy_eV_per_atom": -3.185, "structure_is_from": "the Materials Project"}, {"formula": "BaO2", "space_group": "I4/mmm", "share_of_atoms": 0.06, "formation_energy_eV_per_atom": -2.087, "structure_is_from": "the Materials Project"}, {"formula": "SrO", "space_group": "Fm-3m", "share_of_atoms": 0.04, "formation_energy_eV_per_atom": -2.976, "structure_is_from": "the Materials Project"}], "energy_above_that_mixture_meV_per_atom": 28}, "structure": {"cell": {"a": 13.32, "c": 8.816}, "sites": [["Ba", "4b", 0, 0.5, 0], ["Ba", "8c", 0.1051, 0.2022, 0.4703], ["Ba", "8c", 0.1087, 0.2082, 0.027], ["Sr", "8c", 0.0875, 0.735, 0.7522], ["Nb", "2a", 0, 0, 0.2278], ["Nb", "2a", 0, 0, 0.7223], ["Nb", "8c", 0.0927, 0.6939, 0.2507], ["O", "2a", 0, 0, 0.018], ["O", "2a", 0, 0, 0.5085], ["O", "8c", 0.0428, 0.8591, 0.2569], ["O", "8c", 0.0536, 0.334, 0.2542], ["O", "8c", 0.0576, 0.3751, 0.7499], ["O", "8c", 0.0634, 0.1323, 0.7529], ["O", "8c", 0.0867, 0.7139, 0.0288], ["O", "8c", 0.0897, 0.7103, 0.4759], ["O", "8c", 0.2292, 0.7498, 0.2529]], "relaxed_in": "r²SCAN", "before_relaxation": {"source": "a guess, made by putting other elements into another crystal's structure, and relaxing or resizing it with learned potentials", "space_group": "P1", "cell": {"a": 8.797, "b": 10.401, "c": 10.403, "alpha": 79.78, "beta": 65.11, "gamma": 65.02}, "sites": [["Ba", "1a", 0, 0, 0], ["Ba", "1a", 0.0271, 0.623, 0.1982], ["Ba", "1a", 0.1213, 0.22, 0.4086], ["Ba", "1a", 0.2625, 0.8187, 0.5981], ["Ba", "1a", 0.3375, 0.4133, 0.7964], ["Ba", "1a", 0.4308, 0.0124, 0.0053], ["Ba", "1a", 0.5826, 0.6318, 0.197], ["Ba", "1a", 0.677, 0.2179, 0.4162], ["Ba", "1a", 0.763, 0.8148, 0.6035], ["Ba", "1a", 0.9044, 0.4146, 0.7821], ["Sr", "1a", 0.2464, 0.4949, 0.4556], ["Sr", "1a", 0.4266, 0.6725, 0.9219], ["Sr", "1a", 0.6025, 0.9604, 0.2779], ["Sr", "1a", 0.7821, 0.1392, 0.7447], ["Nb", "1a", 0.1029, 0.9199, 0.3143], ["Nb", "1a", 0.3228, 0.1028, 0.7028], ["Nb", "1a", 0.4882, 0.3162, 0.1002], ["Nb", "1a", 0.7043, 0.5308, 0.4978], ["Nb", "1a", 0.9239, 0.7145, 0.8861], ["Nb", "1a", 0.9886, 0.3166, 0.1019], ["O", "1a", 0.067, 0.1333, 0.1981], ["O", "1a", 0.0812, 0.5977, 0.7108], ["O", "1a", 0.0825, 0.1162, 0.7196], ["O", "1a", 0.1299, 0.75, 0.4172], ["O", "1a", 0.1452, 0.6945, 0.9113], ["O", "1a", 0.1509, 0.2197, 0.9164], ["O", "1a", 0.2541, 0.8369, 0.1243], ["O", "1a", 0.2748, 0.2931, 0.6193], ["O", "1a", 0.2765, 0.3157, 0.0933], ["O", "1a", 0.3181, 0.9426, 0.3155], ["O", "1a", 0.3491, 0.9274, 0.8196], ["O", "1a", 0.3816, 0.513, 0.1674], ["O", "1a", 0.4462, 0.2501, 0.2972], ["O", "1a", 0.4707, 0.9998, 0.5337], ["O", "1a", 0.5096, 0.5158, 0.4602], ["O", "1a", 0.5233, 0.1169, 0.7349], ["O", "1a", 0.5565, 0.6341, 0.6669], ["O", "1a", 0.5861, 0.3832, 0.9047], ["O", "1a", 0.65, 0.1198, 0.0342], ["O", "1a", 0.6822, 0.7059, 0.3806], ["O", "1a", 0.7132, 0.6857, 0.887], ["O", "1a", 0.7556, 0.3403, 0.5807], ["O", "1a", 0.774, 0.3172, 0.1079], ["O", "1a", 0.7754, 0.7976, 0.0761], ["O", "1a", 0.8815, 0.9469, 0.2875], ["O", "1a", 0.8843, 0.4148, 0.2843], ["O", "1a", 0.8961, 0.883, 0.7821], ["O", "1a", 0.9448, 0.517, 0.4852], ["O", "1a", 0.9487, 0.0363, 0.49], ["O", "1a", 0.9725, 0.5009, 0.0026]]}}, "notes_on_the_results": {"notes": ["The crystal's relaxation began in space group P1 with 50 atoms in the primitive cell, and ended within 0.03 Å of the higher symmetry of space group I4.", "Through its 12 O, Ba1 shares faces with 6 Ba, 4 Sr and 4 Nb, and corners with 12 Ba. Through their 11 O, Ba2 and Ba3 each share faces with 6 Ba, 3 Sr and 4 Nb, an edge with 1 Nb, and corners with 10 Ba. Through its 7 O, Sr shares faces with 8 Ba, an edge with 1 Nb, and corners with 2 Sr and 5 Nb. Through its 6 O, Nb1 shares faces with 8 Ba, and corners with 6 Nb (Nb–O–Nb 171 to 180°). Through its 6 O, Nb2 shares edges with 8 Ba and 4 Sr, and corners with 2 Nb (Nb–O–Nb 180°). Through its 6 O, Nb3 shares faces with 8 Ba, and corners with 5 Sr and 1 Nb (Nb–O–Nb 171°).", "No other structure of this formula was found to lie lower.", "The magnetic order is undecided, since a rougher run with opposed spins, which are slight within the atomic spheres, ended near or below parallel spins and wasn't followed up.", "Its Fermi level lies about 0.1 eV below a gap of about 4.0 eV, with 2 holes between them for every 50 atoms. A functional without exact exchange, or a high symmetry, can spread out a carrier that the real crystal traps."]}, "run_times": {"relaxation_and_ground_state": ["The learned potential PET-MAD, first guess at the structure, which DFT may not use (50 atoms): 34 s on 4 vCPUs (AMD EPYC).", "r²SCAN single point, 10 runs: from 27 s (50 atoms, 36 k-points, light settings) to 4.4 min (100 atoms, 24 k-points, spin-polarised, light settings) on 16 vCPUs (AMD EPYC), summing to 15 min.", "r²SCAN relaxation, 5 runs (50 atoms): from 2.3 min (150 k-points, 2 steps) to 5.3 min (80 k-points, spin-polarised, 5 steps) on 16 vCPUs (AMD EPYC), summing to 21 min.", "r²SCAN single point with band energies, 2 runs (50 atoms, 150 k-points, spin-polarised): 6.5 min (bands at 60 k-points) and 7.9 min (bands at 202 k-points) on 16 vCPUs (AMD EPYC).", "Together these used 14 vCPU-hours."]}}